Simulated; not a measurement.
{"formula": "RbI", "space_group": "Fm-3m", "property": "the optical frequencies, with the atoms that move in each", "method": {"name": "lattice dynamics at Γ, starting from the crystal as relaxed in r²SCAN", "program": "our DFT code", "run_in": "r²SCAN", "as_run": ["Our DFT code calculated the vibrations at Γ by perturbation theory in r²SCAN, for the relaxed crystal."], "in_general": "The harmonic frequencies at the zone centre of the primitive cell are calculated in the ground state's own method and magnetic order, for a metal or an insulator. They leave out the longitudinal shift, anharmonicity and the rest of the zone, so they can't show that a crystal is stable. Against 15 or more crystals' measurements, r²SCAN's and HSE06's highest frequency was typically 2 or 3% off, more if soft. Our DFT code gives the force constants, or VASP the forces on displaced atoms, from which our own scripts take them. The scripts impose the crystal's symmetry and the acoustic sum rule, and find the modes."}, "notes": ["Our DFT code calculated the vibrations at Γ by perturbation theory in r²SCAN, for the relaxed crystal."], "structure": {"cell": {"a": 7.4}, "sites": [["Rb", "4a", 0, 0, 0], ["I", "4b", 0.5, 0.5, 0.5]], "relaxed_in": "r²SCAN", "starting_structure": "a measured one from the Crystallography Open Database"}, "values": {"lowest_optical_vibration_at_Γ_in_cm⁻¹": 75, "highest_vibration_at_Γ_without_the_longitudinal_shift_in_cm⁻¹": 75}, "notes_on_the_results": {"notes": ["Optical vibrations at Γ in cm⁻¹: 75 (×3). Its kinetic energy is 60% Rb and 40% I. In a polar crystal these are the transverse frequencies.", "Each element's frequency in cm⁻¹, if one of its atoms moved in every primitive cell, all in step, with the other atoms held, as a root mean square over sites and directions: Rb 58 and I 47. The root mean square of all the frequencies at Γ, with the three acoustic ones as zero, is 53 cm⁻¹."]}, "run_times": {"this_calculation": ["Our DFT code, r²SCAN DFPT Γ-point phonons with their ground state (2 atoms, 5×5×5 k-mesh): 23 s on 4 vCPUs (Intel Xeon)."]}}